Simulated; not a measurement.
{"title": "F₂ breaking the Ge–Si back bond of (*Ge)(*Si)GeF₂, on Si₀.₅Ge₀.₅(100)-(2×1), with one F on each dimer atom (after 1 F₂), at site 5", "sort": "cleavage of a back bond", "process": "chemical etching, by neutral molecules or atoms in a vacuum, with no ions, light or solvent", "equation": "(*Ge)(*Si)GeF₂ + F₂(g) → (*Ge)GeF₃ + *SiF", "notation": "A star marks an atom that is bound to the rest of the solid, a dot a dangling bond, and (g) one molecule or atom in the gas.", "surface": "Si₀.₅Ge₀.₅(100)-(2×1), with one F on each dimer atom. It was made from the H-ended face, with F in place of each H. The surface had already been through (*Ge)(*Si)(*SiF)GeF + F₂(g) → (*Ge)(*Si)GeF₂ + *SiF₂. Each earlier step gave the lowest such product that a search found, whatever its barrier.", "molecules": ["F₂, fluorine"], "series": [{"series": "A molecule breaks one of a surface atom's bonds (the proton's relay: none; the surface: Si₀.₅Ge₀.₅(100)-(2×1), with one F on each dimer atom; the site: 5; the bond: to *Si (a back bond); the atom's end groups: F₂; the atom's bonds to the solid: 2; the earlier steps: 1 × F₂)", "what_changes": "the etchant", "here": "F₂"}, {"series": "A molecule breaks one of a surface atom's bonds (the etchant: F₂; the proton's relay: none; the surface: Si₀.₅Ge₀.₅(100)-(2×1), with one F on each dimer atom; the site: 5; the atom's end groups: F₂; the atom's bonds to the solid: 2; the earlier steps: 1 × F₂; the kind of bond: one to the solid)", "what_changes": "the bond", "here": "to *Si (a back bond)"}, {"series": "A molecule breaks one of a surface atom's bonds (the etchant: F₂; the proton's relay: none; the atom's end groups: F₂; the atom's bonds to the solid: 2; the earlier steps: 1 × F₂; the kind of bond: one to the solid)", "what_changes": "the surface and its site, and where an atom has unlike bonds the one that breaks", "here": "Si₀.₅Ge₀.₅(100)-(2×1), with one F on each dimer atom; site 5; (*Ge)(*Si)GeF₂; bond to *Si (a back bond)"}, {"series": "A molecule breaks one of a surface atom's bonds (the etchant: F₂; the proton's relay: none; the surface: Si₀.₅Ge₀.₅(100)-(2×1), with one F on each dimer atom; the site: 5; the atom's end groups at first: F; the kind of bond: one to the solid; the earlier steps' gas: F₂)", "what_changes": "the number of earlier steps on that atom, and where an atom has unlike bonds the one that breaks", "here": "1, (*Ge)(*Si)GeF₂, bond to *Si (a back bond)"}, {"series": "A molecule breaks one of a surface atom's bonds (the etchant: X₂; the proton's relay: none; the surface: Si₀.₅Ge₀.₅(100)-(2×1), with one X on each dimer atom; the site: atom 54, (*Ge)(*Si)GeX₂; the bond: to *Si (a back bond); the atom's end groups: X₂; the atom's bonds to the solid: 2; the earlier steps: 1 × X₂)", "what_changes": "the halogen X", "here": "F"}], "method": {"slab": "The slab was cut from the bulk crystal, with 7 atomic layers and an H-capped back. The lowest 2 layers and their H are held. For this record DFT relaxed all but the 32 held atoms of the slab's 82 (Ge₂₈Si₂₈H₁₆F₁₀), in a periodic cell of 11.07 by 11.07 Å at 90° (1.22 nm²) that is 25 Å high. The cell's sides and the held atoms' places were set beforehand, with our DFT code, another plane-wave PAW code.", "dft": "Plane-wave PAW DFT in VASP 6.6.1, with a cutoff of 500 eV, a 2×2 mesh of k-points shifted from Γ by 0.5 and 0.5 of a step, Gaussian smearing of 0.01 eV and a dipole correction. Each gas is one molecule in a box, at the same cutoff. The PAW datasets are VASP's F_GW_new, Ge_GW, Ge_d, H_GW and Si, whose projectors are applied in real space on slabs. Of an element's two, the one with the d shell as valence is for its atoms in the bonds that the search named, those that leave, those bound to N, O or F before the step, and a gas's. Structures were converged on r²SCAN+rVV10's own forces, to 0.03 eV/Å unless a doubt says otherwise, by our optimiser, in which a learned potential only chooses the next point. Each energy is then a single point from a fresh start, with its total moment held at a whole number. Where a closed shell on a slab had orbitals that polarise easily, or a narrow gap, a start with opposed moments was tried too, and a triplet if that won, if the gap was narrow or, in r²SCAN+rVV10, if one atom had filled and empty levels close together. A molecule with a small gap was tried at other total moments. Other methods began from r²SCAN+rVV10's moments, and on a slab kept an open shell's total. The lowest state is given, and that search can miss a lower one. The values in HSE06-D3(BJ), rev-vdW-DF2 and RPBE are such single points on r²SCAN+rVV10's structures, and not those methods' own minima or saddles. RPBE has no dispersion term, so can put a state that dispersion binds, as it does a large adsorbed molecule, far too high. Short launches in RPBE start each run, seed its spins, and print the charges of r²SCAN+rVV10's orbitals, which they then hold still. Their energies and forces, of which VASP can warn, aren't used. HSE06's exact exchange is on VASP's coarser grid (PRECFOCK = Fast), which by an estimate puts about 1% of such cases off by 0.02 to 0.05 eV, or over 10% of a small value.", "search": "Paths were searched with the potential PET-MAD (PET-MAD-S 1.6, learned from r²SCAN without spin), with D3(BJ) added. From 1 choice of reacting atoms it relaxed 80 poses with the bonds half made, tried to climb from 3 of them to saddles, and drove the bonds from 26 other starts, and found 0 paths. A path, or another reaction altogether, may exist. Beside those counts, a second search from 25 new starts, with another learned potential, offered DFT no further path. Paths that begin after some other reaction were refused. That was so for 17 of the first search's tries, so another reaction may come first. Products with no other broken bond were also sought from every side of the bond. A further try sought open lines along which to lead the etchant to the bond, but none looked promising in PET-MAD, so DFT followed none.", "zero_point_terms": "They are harmonic, from the vibrations of 10 atoms at and around the reacting bonds, with all the others held. DFT's are from central differences of 0.03 Å, which soften the turning of an X–H, so that a free H₂'s or HF's reads up to about 200i cm⁻¹. "}, "known_errors": ["Where 17 saddles from the same search were set against experiments, mostly for small molecules on silicon and metals, r²SCAN+rVV10's energy from the gas was off by 0.38 eV on average (70% of their mean size), and too low in 16. Against seven measured activation energies of eliminations from silanes, halodisilanes and germanes in the gas, r²SCAN+rVV10 with zero-point terms was off by 0.18 eV on average (8%), and missed our mark on the changes between like reactions (0.28 eV off, or about 100% of their mean size). On those molecules ωB97M-V (7%) and CCSD(T) (5%) met our marks. The highest step of one atom's removal didn't predict the measured activation energies of eight whole etches of Si and SiO₂, and missed our mark. Three of those, all by halogens or their atoms, had a stage for which no path to a stable product was found, and the other five were off by 0.8 eV on average (about 80%). These checks, and any counts of repeated searches, are from calculations in our DFT code, another code. The quickest 26 of 28 steps that were searched afresh in both codes had the same sort of outcome, though in one a search found only a part of the path. Their r²SCAN+rVV10 barriers and other energies differed by a mean 0.018 eV (under 2%), and by at most 0.05 eV but for two reaction energies (0.13 and 0.28 eV), whose searches probably found different products. The other 2 weren't compared.", "In a random 44 steps with a whole barrier, a harder search from another seed moved that by a mean 0.04 eV (3%), and lowered no highest saddle by over 0.05 eV, but in two it found only a barrier 0.3 or 0.5 eV (5 or 48%) higher. Of eight with a partial or stray path, it lowered one by 1.05 eV (75% of those barriers' mean). Of 11 with no barrier, it gave a saddle in one. ", "Energies are electronic ones, extrapolated to no smearing, with no zero-point, thermal or entropy terms and no spin–orbit coupling. They hold for this slab and coverage, and the slab's size wasn't varied for this case.", "A surface that earlier steps prepared may not be in its lowest form. "], "doubts": ["In this step both of the molecule's halves form new bonds. A step in which one atom is taken and the rest escapes as a radical wasn't searched, and may be easier.", "The alloy is one random arrangement, with each layer half Ge and every dimer Si–Ge, whereas Ge gathers at a real face.", "Some of these results are doubtful; see the notes after them."], "reacting_bonds": {"mechanism_searched": "The reacting Ge atom gains F, and the Si atom from which it parts gains F.", "where_the_product's_search_began": "directly", "bonds_to_form": ["Ge54–F83", "Si43–F84"], "bonds_to_break": ["F83–F84", "Ge54–Si43"]}, "outcome": "No path for this step was found, so the barrier is unknown. The search ended thus: “The search with the potential found no path.” The product is the lowest that a separate search with the potential found, relaxed by DFT. That was the first search's, and a lower one was then found.", "values": [{"quantity": "barrier", "definition": "No path was found.", "eV": null}, {"quantity": "reaction energy, with further reactions", "definition": "The energy of the surface after the step less that of the reactants apart. It's negative where the step releases energy. It isn't that of the equation as written, since other bonds have changed too (in the surface after the step, Si43–F83 formed).", "eV": {"r²SCAN+rVV10": -5.86, "HSE06-D3(BJ)": -5.55, "rev-vdW-DF2": -5.58, "RPBE": -4.94}, "agreement": "The slab's 3 methods with dispersion agree on the sign, and span 0.31 eV, or 5% of r²SCAN+rVV10's value. RPBE, without dispersion, has the same sign as r²SCAN+rVV10.", "zero_point_term_to_add_eV": {"r²SCAN+rVV10": 0.05}}, {"quantity": "reaction energy to the lowest product found", "definition": "The same equation's energy, to the lowest product of a separate search over sites and conformers, which a learned potential proposed and DFT relaxed. No path to that product was calculated. This case's series take this value. Its route or site: directly. In it Si43 is bonded to F84, Si51, Si35 and Si34; Ge54 is bonded to F83, F81, F78 and Ge46; F83 is bonded to Ge54; F84 is bonded to Si43.", "eV": {"r²SCAN+rVV10": -6.83, "HSE06-D3(BJ)": -6.53, "rev-vdW-DF2": -6.43, "RPBE": -5.83}, "agreement": "The slab's 3 methods with dispersion agree on the sign, and span 0.40 eV, or 6% of r²SCAN+rVV10's value. RPBE, without dispersion, has the same sign as r²SCAN+rVV10."}], "states": {"about": "All of these are r²SCAN+rVV10's, unless a key names another method. An atom's number is its place in the cell, and a bonded neighbour is any atom within about 1.3 times the sum of the covalent radii, which at a saddle can be a mere contact. Energies count from the surface before the step, with any arriving gas far away. A slab's gap and edges are those of the whole thin slab at its k-points, surface states and underside included, so they aren't the material's own. Those points omit Γ, so they can overstate even the slab's gap, and serve only to compare states. Where a molecule has no bound empty level, its LUMO is a state of its box. The dipole is the whole cell's, and is positive where its positive end is on top. Bader's charges are left out where their basins were doubtful, and on a slab with covalent bonds between like atoms, where their signs can mislead. Hirshfeld's are on another scale, and are usually several times smaller. ", "in_order": [{"state": "the surface before the step", "is": "a minimum", "lengths_Å": {"Ge54–Si43": 2.4}, "bonded_neighbours_Å": {"Si43": "Si51 2.34, Si35 2.36, Si34 2.38, Ge54 2.40", "Ge54": "F81 1.72, F78 1.78, Si43 2.40, Ge46 2.43"}, "hirshfeld_charges_e": {"Si43": 0.0, "Ge54": 0.36}, "gap_eV": {"r²SCAN+rVV10": 1.49, "HSE06-D3(BJ)": 1.91}, "band_edges_from_the_vacuum_eV": {"r²SCAN+rVV10": {"highest_filled": -7.05, "lowest_empty": -5.56}, "HSE06-D3(BJ)": {"highest_filled": -7.36, "lowest_empty": -5.45}}, "dipole_e_Å": -1.42}, {"state": "the arriving gas", "is": "a molecule of F₂", "lengths_Å": {"F83–F84": 1.4}, "bonded_neighbours_Å": {"F83": "F84 1.40", "F84": "F83 1.40"}, "hirshfeld_charges_e": {"F83": 0.0, "F84": 0.0}, "homo_lumo_gap_eV": {"r²SCAN+rVV10": 4.66, "HSE06-D3(BJ)": 7.13}}, {"state": "the surface after the step", "is": "a minimum", "energy_eV": -5.86, "lengths_Å": {"Ge54–F83": 1.95, "Si43–F84": 1.66, "F83–F84": 2.36, "Ge54–Si43": 3.43}, "bonded_neighbours_Å": {"Si43": "F84 1.66, F83 1.77, Si51 2.32, Si34 2.39, Si35 2.65", "Ge54": "F81 1.70, F78 1.72, F83 1.95, Ge46 2.44", "F83": "Si43 1.77, Ge54 1.95", "F84": "Si43 1.66"}, "hirshfeld_charges_e": {"Si43": 0.2, "Ge54": 0.54, "F83": -0.11, "F84": -0.2}, "gap_eV": {"r²SCAN+rVV10": 1.62, "HSE06-D3(BJ)": 2.03}, "band_edges_from_the_vacuum_eV": {"r²SCAN+rVV10": {"highest_filled": -7.01, "lowest_empty": -5.39}, "HSE06-D3(BJ)": {"highest_filled": -7.32, "lowest_empty": -5.29}}, "dipole_e_Å": -1.35, "other_bonds_since_the_reactants": "Si43–F83 formed"}]}, "structures": {"about": "Positions in Å of the reacting groups and the atoms that hold them, with the vacuum along +z. The minima and saddles are r²SCAN+rVV10's. The slab is periodic in its plane, so two bonded atoms may be printed a cell apart.", "the surface before the step": "Si34 5.57 8.32 12.61; Si35 2.73 11.03 12.42; Si43 4.16 9.80 13.83; Ge46 1.26 6.90 13.96; Si51 5.02 11.52 15.17; Ge54 2.94 8.20 15.14; F78 4.20 6.96 15.31; F81 2.70 8.55 16.82", "the surface after the step": "Si34 5.55 8.31 12.61; Si35 2.92 10.93 12.56; Si43 4.45 9.63 14.28; Ge46 1.05 6.72 13.75; Si51 5.01 11.65 15.27; Ge54 2.21 7.49 15.75; F78 3.63 6.56 16.06; F81 1.81 8.09 17.29; F83 2.89 9.15 14.98; F84 5.16 8.70 15.46"}, "notes_on_the_results": {"doubts": ["By the surface after the step, Si43–F83 formed too. The equation doesn't show that, and the energies include it.", "In the surface after the step F83 bridges Si43 and Ge54, which the equation doesn't show."]}, "run_times": ["r²SCAN+rVV10 relaxation in VASP, with the learned potential PET-MAD choosing the steps, 2 runs (80 atoms): 588 to 667 s each on 16 vCPUs (AMD EPYC).", "r²SCAN+rVV10 single point in VASP, after a rough start in RPBE, 15 runs (80 to 84 atoms): 205 to 615 s each on 32 vCPUs (AMD EPYC, Intel Xeon).", "search for the lowest product with the learned potential PET-MAD and D3(BJ), 2 runs (82 to 84 atoms): 184 to 332 s each on 16 vCPUs (AMD EPYC).", "r²SCAN+rVV10 relaxation of a molecule in VASP, with the learned potential PET-MAD choosing the steps (2 atoms): 123 s on 8 vCPUs (AMD EPYC).", "r²SCAN+rVV10 single point of a molecule in VASP, after a rough start in RPBE (2 atoms): 95 s on 8 vCPUs (AMD EPYC).", "r²SCAN+rVV10 relaxation in VASP, with the learned potential PET-MAD choosing the steps, 8 runs (82 to 84 atoms): 368 to 1,168 s each on 32 vCPUs (AMD EPYC, Intel Xeon).", "relaxations with the learned potential PET-MAD and D3(BJ) (82 atoms): 133 s on 8 vCPUs (AMD EPYC).", "search for the step's paths with the learned potential PET-MAD and D3(BJ), 2 runs (84 atoms): 1,951 to 3,121 s each on 16 vCPUs (AMD EPYC, Intel Xeon).", "starts for a second search with the learned potential PET-MAD and D3(BJ), 2 runs (84 atoms): 221 to 226 s each on 8 vCPUs (AMD EPYC).", "searches for saddles and their ends with a learned potential, and not DFT, 2 runs (84 atoms): 113 to 202 s each on one shared H100.", "rev-vdW-DF2 single point of a molecule in VASP, after a rough start in RPBE (2 atoms): 82 s on 8 vCPUs (AMD EPYC).", "RPBE single point of a molecule in VASP, after a rough start in RPBE (2 atoms): 48 s on 8 vCPUs (AMD EPYC).", "HSE06-D3(BJ) single point of a molecule in VASP, after a rough start in RPBE (2 atoms): 30 s on 8 vCPUs (AMD EPYC).", "rev-vdW-DF2 single point in VASP, after a rough start in RPBE, 8 runs (82 to 84 atoms): 258 to 2,007 s each on 16 vCPUs (AMD EPYC, Intel Xeon).", "RPBE single point in VASP, after a rough start in RPBE, 8 runs (82 to 84 atoms): 161 to 968 s each on 16 vCPUs (AMD EPYC, Intel Xeon).", "HSE06-D3(BJ) single point in VASP, after a rough start in RPBE, 8 runs (82 to 84 atoms): 989 to 2,715 s each on 32 vCPUs (AMD EPYC, Intel Xeon).", "r²SCAN+rVV10 force constants by finite differences in VASP, 8 runs (82 to 84 atoms): 2,188 to 7,092 s each on 32 vCPUs (AMD EPYC, Intel Xeon).", "r²SCAN+rVV10 force constants by finite differences in VASP (2 atoms): 323 s on 8 vCPUs (AMD EPYC).", "r²SCAN+rVV10 search for saddles and their ends in VASP, with the learned potential PET-MAD choosing the steps, 2 runs (84 atoms): 12,914 to 30,964 s each on 32 vCPUs (AMD EPYC).", "search for open lines to the bond with the learned potential PET-MAD and D3(BJ) (84 atoms): 323 s on 16 vCPUs (Intel Xeon).", "search for an intact product with the learned potential PET-MAD and D3(BJ) (84 atoms): 231 s on 16 vCPUs (Intel Xeon)."]}